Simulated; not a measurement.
{"formula": "KNaMgTe2", "space_group": "I-4m2", "property": "refractive index and optical absorption", "method": {"name": "r²SCAN+rVV10 by independent particles, moved to HSE06's gap, without excitons, local fields, phonons or spin–orbit coupling", "program": "dft", "known_error": "In our tests on 54 crystals with direct gaps over 1.2 eV, it missed the refractive index measured below the gap by 3% on average, while Abbe numbers were about a quarter too high, and absorption near the edge was often only half the measured."}, "notes": ["If p, d or f levels of Te form a band edge, spin–orbit coupling mixes them, which can shrink the spread between polarisations.", "The onsets share the error of HSE06's gap. In our tests on 150 semiconductors to which it gave 1 to 4 eV, HSE06 missed the measured gap by 0.3 eV on average, and was up to about 1 eV too narrow in ionic ones.", "The remaining notes are on the crystal's structure and ground state.", "The gap in r²SCAN+rVV10 is typically 20 to 30% too narrow, by our tests.", "With spin–orbit coupling a gap in r²SCAN+rVV10 is usually too narrow, so it needn't be nearer the real one than the gap without."], "caution": "Some of these results are doubtful; see the notes after them.", "values": {"refractive_index_at_long_wavelengths": 2.22, "electronic_permittivity": 4.91, "refractive_index_at_589_nm": 2.39, "refractive_index_at_589_nm_by_polarisation": {"across c": 2.36, "along c": 2.44}, "birefringence_at_long_wavelengths": 0.045, "birefringence_at_589_nm": 0.079, "abbe_number": null, "onset_of_direct_absorption_at_1_per_μm_eV": 2.76, "onset_above_band_gap_eV": 0.23, "onset_of_direct_absorption_at_10_per_μm_eV": 3.64, "direct_absorption_at_589_nm_per_μm": 0, "efficiency_of_an_ideal_solar_cell_0.5_μm_thick_by_direct_absorption_percent": 7.1}, "structure": {"cell": {"a": 4.686, "c": 15.121}, "sites": [["K", "2a", 0, 0, 0], ["Na", "2c", 0, 0.5, 0.25], ["Mg", "2d", 0, 0.5, 0.75], ["Te", "4e", 0, 0, 0.364]], "relaxed_in": "r²SCAN+rVV10", "starting_structure": "a calculated one from the Alexandria database"}, "ground_state": {"method": "r²SCAN+rVV10", "program": "dft", "energy_above_hull_meV_per_atom": 65, "magnetic_order": "none"}, "notes_on_the_results": {"notes": ["Every transition is moved up by 0.21 eV, which makes the least direct gap 2.68 eV, as in HSE06. The band gap in HSE06 is 2.53 eV, and without phonons nothing is absorbed between the two.", "The transition across r²SCAN+rVV10's least direct gap, at Γ, is allowed: its Kane energy 2|p|²/m is 2.83 eV, as a mean over polarisations (0.00 across c and 8.5 along c).", "Some polarisation reaches 1 per μm at 2.69 eV, and at 2.91 eV all of them do, a spread of 0.22 eV. By axis, it is first reached at 2.91 eV across c and 2.69 eV along c.", "Up to 10 eV, the mean ε₂, smoothed by 0.1 eV, has a peak of 10 at 4.5 eV.", "The mean index rises by 0.1624 from 656 to 486 nm, for an Abbe number of 8.5, which doesn't count, since the crystal absorbs at or near those wavelengths.", "Sunlight (AM1.5G) offers 5.8 mA/cm² above the band gap of 2.53 eV, of which a film 500 nm thick on a mirror, with no reflection at its front, absorbs 3.5 by direct transitions. With only the radiative loss of a perfect absorber with that gap, a film's efficiency would be 7.1%.", "Spin–orbit coupling, which is left out, narrows the least direct gap by 0.19 eV, and may move the onsets by as much."]}, "run_times": {"this_property": ["HSE06 single point with band energies (5 atoms, 75 k-points, bands at 5 k-points): 17 s on 16 vCPUs (Intel Xeon).", "r²SCAN+rVV10 single point with independent-particle optics (5 atoms, 100 k-points, 50-point k-mesh for the optics, 60 bands, k·p interpolation between the k-points): 33 s on 4 vCPUs (Intel Xeon).", "r²SCAN+rVV10 single point with independent-particle optics (5 atoms, 100 k-points, 1 k-point for the optics, 11 empty bands): 30 s on 4 vCPUs (Intel Xeon).", "Together these used 8.7 vCPU-minutes."]}}